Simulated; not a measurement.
{"formula": "MnTiO3", "space_group": "R-3", "property": "the optical frequencies, with the atoms that move in each", "method": {"name": "lattice dynamics at Γ, starting from the crystal as relaxed in LDA", "program": "our DFT code", "run_in": "LDA", "as_run": ["Our DFT code calculated the vibrations at Γ by perturbation theory in LDA, for the relaxed crystal, in its magnetic order."], "in_general": "The harmonic frequencies at the zone centre of the primitive cell are calculated in the ground state's own method and magnetic order, for a metal or an insulator. They leave out the longitudinal shift, anharmonicity and the rest of the zone, so they can't show that a crystal is stable. Against 15 or more crystals' measurements, r²SCAN's and HSE06's highest frequency was typically 2 or 3% off, more if soft. Our DFT code gives the force constants, or VASP the forces on displaced atoms, from which our own scripts take them. The scripts impose the crystal's symmetry and the acoustic sum rule, and find the modes."}, "notes": ["Our DFT code calculated the vibrations at Γ by perturbation theory in LDA, for the relaxed crystal, in its magnetic order."], "structure": {"cell": {"a": 5.008, "c": 13.884}, "sites": [["Mn", "6c", 0, 0, 0.145], ["Ti", "6c", 0, 0, 0.3524], ["O", "18f", 0.0181, 0.3679, 0.9205]], "relaxed_in": "LDA", "starting_structure": "a measured one from the Crystallography Open Database"}, "values": {"lowest_optical_vibration_at_Γ_in_cm⁻¹": 174, "highest_vibration_at_Γ_without_the_longitudinal_shift_in_cm⁻¹": 627}, "notes_on_the_results": {"notes": ["Optical vibrations at Γ in cm⁻¹, each with the element that has the largest share of its kinetic energy: 174 (87% Mn), 187 (×2, 91% Mn), 220 (×2, 55% Mn), 228 (50% Mn), 237 (86% Ti), 262 (×2, 95% O), 297 (×2, 78% O), 336 (×2, 60% Ti), 354 (67% O), 367 (98% O), 404 (×2, 91% O), 448 (×2, 78% O), 468 (56% O), 482 (97% O), 506 (×2, 86% O), 586 (×2, 86% O), 594 (99% O), 627 (96% O). In a polar crystal these are the transverse frequencies.", "Each element's frequency in cm⁻¹, if one of its atoms moved in every primitive cell, all in step, with the other atoms held, as a root mean square over sites and directions: Mn 202, Ti 331 and O 430. The root mean square of all the frequencies at Γ, with the three acoustic ones as zero, is 375 cm⁻¹."]}, "run_times": {"this_calculation": ["Our DFT code, LDA DFPT Γ-point phonons with their ground state (10 atoms, 6×6×6 k-mesh, spin-polarised): 1.9 min on 16 vCPUs (AMD EPYC)."]}}